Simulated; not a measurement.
{"formula": "BaFeTeO6", "space_group": "P312", "property": "lattice thermal conductivity", "of": {"temperature_K": 300}, "method": {"name": "the phonons' Boltzmann equation by relaxation times, with three-phonon and isotope scattering but none by spins, and wave-like tunnelling between branches, on forces from r²SCAN+U", "program": "The DFT code and phono3py 4.13, with our own scripts for the force constants", "known_error": "In our tests near 300 K, some in PBEsol, crystals that were too anharmonic for this method or had imaginary modes came out at 0.3 to 4 times the measured value."}, "notes": ["The crystal is taken as perfectly ordered, and any mixing of its elements on one kind of site, as in a solid solution, would usually lower the conductivity, and greatly if their masses differ widely.", "The values leave out spin–orbit coupling.", "The remaining notes are on the crystal's structure and ground state.", "In our tests on oxides, the gap in r²SCAN with a U missed measured ones by 0.5 eV on average, and was about as often too wide as too narrow.", "r²SCAN+U can choose the wrong magnetic order, or give one to a crystal that really has none."], "caution": "Some of these results are doubtful; see the notes after them.", "structure": {"cell": {"a": 5.182, "c": 5.787}, "sites": [["Ba", "1a", 0, 0, 0], ["Fe", "1d", "1/3", "2/3", 0.5], ["Te", "1f", "2/3", "1/3", 0.5], ["O", "6l", -0.0037, 0.3862, 0.6893]], "relaxed_in": "r²SCAN+U (U = 2.5 eV on Fe)", "starting_structure": "a calculated one from the Alexandria database"}, "values": {"conductivity_W_per_m_K": null}, "ground_state": {"method": "r²SCAN+U", "program": "dft", "energy_above_hull_meV_per_atom": 13, "magnetic_order": "ferromagnetic", "kind_of_order_is_decided_in_this_method": false}, "notes_on_the_results": {"notes": ["The conductivity isn't settled, since the fitted force constants give imaginary phonons, among them one of 201i cm⁻¹ at Γ, with 91% of its kinetic energy on O. That may be the fit's error or a real instability.", "With the imaginary modes simply left out, phono3py gives 4.3 W/(m K) at 300 K, as a mean over directions, with principal values from 2.5 to 5.2. That is by relaxation times and tunnelling, and without four-phonon scattering. It may be far off, and counts as no value. In our test in DFT, five real crystals with modes of up to 110i cm⁻¹ came out at 0.3 to 1.9 times their measured conductivities.", "The forces are those of the ferromagnetic state that was calculated, at 0 K. Its spins or orbitals then have less symmetry than the crystal, so the fit averages the force constants over their domains, and misses the harmonic forces by 4.4%. Heat that the spins carry is left out, and so is their scattering of phonons. That scattering would lower the lattice's part, above all where the spins are disordered. In our test at 300 K, MnF₂, MnO and MnTe, and NiO and Fe₂O₃ with a U, came out at 0.7 to 1.4 times their measured conductivities, but Cr₂O₃ at 3.4 times.", "A separate calculation of its harmonic spectrum, by frozen waves, found no imaginary mode at its own wavevectors.", "The remaining notes are on the crystal's structure and ground state.", "The magnetic order is undecided, since the lowest states are too close to rank with confidence.", "A distortion to a lower symmetry strains the crystal by up to 2.6% and shifts atoms by up to 0.08 Å, which is averaged out in the structure that is given."]}, "run_times": {"this_property": ["Drawing of randomly displaced supercells: 2 s on 4 vCPUs (AMD EPYC).", "r²SCAN+U single point, 162 runs (spin-polarised): from 26 s (27 atoms, 50 k-points) to 2.4 min (45 atoms, 84 k-points) on 16 vCPUs, summing to 2.4 h.", "PBEsol+U single point, 13 runs (9 atoms, spin-polarised): from 6 s (45 k-points, light settings) to 33 s (384 k-points) on 4 vCPUs (AMD EPYC), summing to 2.8 min.", "PBEsol+U search for the lowest filling of the orbitals, 2 runs (9 atoms, 3×3×3 k-mesh, spin-polarised, light settings): 8 to 9 s each on 4 vCPUs (AMD EPYC).", "PBEsol+U relaxation, 2 runs (9 atoms, spin-polarised): 12 s (300 k-points, 2 steps) and 21 s (144 k-points, 9 steps) on 16 vCPUs (AMD EPYC).", "PBEsol+U single point with band energies (9 atoms, 300 k-points, bands at 277 k-points, spin-polarised): 34 s on 16 vCPUs (AMD EPYC).", "PBEsol+U single point with band energies, 2 runs (9 atoms, 300 k-points, spin-polarised): 24 s (bands at 21 k-points) and 25 s (bands at 15 k-points) on 4 vCPUs (AMD EPYC).", "PBEsol+U DFPT permittivity and Born charges with their ground state (9 atoms, 300 k-points, further k-points of its own for the field's response, spin-polarised): 79 s on 16 vCPUs (AMD EPYC).", "phono3py, harmonic phonons, after a fit of force constants to given forces (9 atoms, 1,089 q-points): 65 s on 16 vCPUs (AMD EPYC).", "phono3py, phonon Boltzmann transport by relaxation times with three-phonon scattering, after a fit of force constants to given forces (9 atoms, 1,089 q-points): 2.1 min on 16 vCPUs (Intel Xeon).", "Together these used 39 vCPU-hours."]}}